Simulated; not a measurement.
{"formula": "LuAg2", "space_group": "I4/mmm", "property": "electric field gradients and quadrupole couplings", "method": {"name": "r²SCAN", "program": "dft", "known_error": "In our tests on 74 crystals, 83 quadrupole couplings of various elements lay typically 10% from the measured ones, and within 25% four times in five, though small ones can be far off."}, "notes": ["The gradients are for atoms at rest. Vzz is the tensor's principal value of largest size. A coupling is the size of eQVzz/h, for the isotope's tabulated quadrupole moment Q (Stone, IAEA, INDC(NDS)-0833, 2021).", "Spin–orbit coupling is left out, which can move the gradients at and beside Lu. In our tests it moved some heavy elements' by next to nothing, and Bi's in Bi₂Se₃ by over half."], "caution": "Some of these results are doubtful; see the notes after them.", "structure": {"cell": {"a": 3.634, "c": 9.112}, "sites": [["Lu", "2a", 0, 0, 0], ["Ag", "4e", 0, 0, 0.3307]], "relaxed_in": "r²SCAN", "starting_structure": "a calculated one from the Materials Project"}, "values": {"sites": {"Lu": {"Vzz_1e21_V_per_m2": 2.92, "asymmetry": 0.0, "Vzz_axis": "along c (towards a neighbouring Ag)", "isotope": "175Lu", "quadrupole_coupling_size_MHz": 246, "highest_NQR_line_MHz": 52.8}, "Ag": {"Vzz_1e21_V_per_m2": -3.7, "asymmetry": 0.0}}}, "ground_state": {"method": "r²SCAN", "program": "dft", "energy_above_hull_meV_per_atom": 0, "magnetic_order": "none"}, "notes_on_the_results": {"notes": ["At Ag, a coarser mesh of k-points may change the gradient by up to a quarter, or by 0.04 × 10²¹ V/m² where it is small."]}, "run_times": {"this_property": ["r²SCAN single point with electric field gradients (3 atoms, 18,432 k-points): 19 s on 16 vCPUs (AMD EPYC).", "r²SCAN single point with electric field gradients (3 atoms, 6,561 k-points): 25 s on 4 vCPUs (AMD EPYC).", "Together these used 6.7 vCPU-minutes."]}}